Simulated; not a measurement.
{"formula": "Mg2Si2AsP3", "space_group": "C2", "property": "self-trapping of a carrier as a small polaron", "of": {"carrier": "electron"}, "method": {"name": "r²SCAN supercell at one k-point, searched from several distortions in PBEsol, with the carrier's self-interaction avoided by taking its energy from an orbital of the distorted, neutral cell and its forces from a run with a twentieth of it", "program": "VASP 6.6.1, with our DFT code for the permittivities", "known_error": "In 34 cases in oxides and halides, of which only three were free holes, it agreed with measurement on whether a carrier traps itself."}, "notes": ["A starting distortion around a single atom was calculated for Si and Mg, and for no other element.", "Only a few of the crystal's bonds and sites were distorted, so a trap elsewhere isn't ruled out.", "The remaining notes are on the crystal's structure and ground state.", "The gap in r²SCAN is typically 20 to 30% too narrow, by our tests."], "structure": {"cell": {"a": 11.771, "b": 5.752, "c": 5.788, "beta": 118.86}, "sites": [["Mg", "4c", 0.129, 0, 0.8723], ["Si", "4c", 0.127, 0.512, 0.3821], ["As", "2a", 0, 0.2937, 0], ["P", "2b", 0, 0.7171, 0.5], ["P", "4c", 0.2502, 0.2594, 0.7063]], "relaxed_in": "r²SCAN", "starting_structure": "a calculated one from the Open Quantum Materials Database"}, "values": {"trapping_energy_eV": 0.0}, "ground_state": {"method": "r²SCAN", "program": "our DFT code", "energy_above_hull_meV_per_atom": 3, "magnetic_order": "none"}, "notes_on_the_results": {"notes": ["The supercell has 48 atoms, and its images lie 10.5 Å apart. In that cell, at one mean-value k-point, away from Γ, VASP relaxed three starting distortions with PBEsol, in which none bound the electron, and then the likeliest of them with r²SCAN. In r²SCAN, at that k-point, the undistorted cell's lowest empty orbital is 38% on Si, 21% on Mg, 21% on P and 21% on As, counting only what lies within spheres about the atoms, which would miss much of it if it is s-like.", "No self-trapped electron was found. From the likeliest starting structure it spread too far to count as localised in both functionals, even when the forces that it exerts on the atoms were artificially increased. So the trapping energy is given as 0. A large polaron, wider than the cell, isn't ruled out."]}, "run_times": {"this_property": ["Our DFT code, r²SCAN single point (8 atoms, 60 k-points): 11 s on 4 vCPUs (AMD EPYC).", "Our DFT code, r²SCAN DFPT Γ-point phonons, permittivity and Born charges with their ground state (8 atoms, 96 k-points, further k-points of its own for the field's response): 38 s on 16 vCPUs (AMD EPYC)."]}}